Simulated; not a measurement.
{"material": "BaTiO₃/BaZr₀.₅Ti₀.₅O₃ on BaTiO₃(001)", "family": "junctions of perovskite oxides", "design": {"substrate": "BaTiO3", "face": "001", "first": "BaTiO3", "second": "BaZr0.5Ti0.5O3"}, "junction": "BaTiO₃/BaZr₀.₅Ti₀.₅O₃ on BaTiO₃(001)", "structure": "perovskite", "substrate": "BaTiO₃", "face": "(001)", "method": {"program": "dft", "version": "0.2.0 for most permittivities and relaxations of superlattices", "settings": "PAW at 520 eV. Each layer is relaxed in r²SCAN as a strained bulk crystal. Its band edges are those of a dielectric-dependent hybrid, which is PBE0 with its share of exact exchange set once to the inverse of the layer's electronic permittivity in r²SCAN. r²SCAN adds the shifts from a finer k-mesh and from spin–orbit coupling. The potentials at the atoms of an r²SCAN superlattice line up the two layers, whose middles are held while the interfaces relax, and the barriers are the mean of its two interfaces'."}, "check_against_measurements": {"summary": "The barrier for holes was compared with five measured junctions (Schafranek et al., 2011; Treske et al., 2015; Baniecki et al., 2017; Kim et al., 2019; Hoffmann et al., 2026), which are too few for a verdict. Two of the five are photoemission values that their authors think 0.3 and 0.4 eV too small, and two more junctions were left out since laboratories disagree. Its mean error was 0.58 eV in a value, more than the measured values' mean size of 0.34 eV, and 0.43 eV in a change between two junctions, which beats predicting no change (0.73 eV) only through one of the five. Two barriers calculated as 1.1 eV were measured as 0.16 and 0.30 eV, and one calculated as −0.54 eV as 0.15 eV. HSE06, which hadn't been chosen beforehand, did better on the same five, with 0.37 eV in a value and 0.16 eV in a change. The barrier for electrons did worse than predicting no change, with a mean error of 1.2 eV on six junctions, whose values were derived from valence offsets and gaps, or from tunnelling fits that their authors call underestimates (Kim et al., 2017 and 2019; Cho et al., 2021). Alloys and the gaps are unchecked.", "properties": {"barrier for holes": {"bar": "missed, with too few cases, an error in a change of 0.43 eV, against a bar of 0.35 and 0.73 for predicting no change, and an error in a value of 0.58 eV, against a bar of 0.17", "least_change_taken_as_resolved": "0.75 eV"}}, "failed": {"barrier for electrons": "an error in a change of 0.83 eV, against a bar of 0.13 and 0.27 for predicting no change"}}, "warnings": "An alloy is one small ordered cell, the interfaces are undoped, and the atoms don't vibrate. Whether a layer could be grown, or would relax its strain, separate or take another structure, is untested. Each bulk layer keeps a centre of inversion, so a ferroelectric is calculated unpolarised. The superlattice's free planes can polarise. In five junctions with a titanate, barring their moves in the plane changed the r²SCAN line-up by up to 0.05 eV. Relaxed in the DFT code's r²SCAN, eleven alloys' lattice constants lay from 0.1% below to 0.8% above the interpolated ones, so an alloy's strains can be out by that much. Two B cations in equal amounts are in rock-salt order, whose gap may be far from a random alloy's. The layers share an AO plane at one interface and a BO₂ plane at the other, and the barriers are the mean of the two. Those planes leave no charge even where the cations' valences differ, so any electron gas is left out.", "definitions": "The barrier for electrons is the second layer's conduction edge less the first's, and that for holes is the first's valence edge less the second's. Of the four methods, the last is the result, and the only one that the check against measurements speaks of. The substrate only sets the lattice in the plane. Strain is positive under tension, against a lattice that in an alloy is interpolated linearly between calculated ones.", "barriers_from_the_first_layer_into_the_second_eV": {"r²SCAN": {"electrons": 0.397, "holes": 0.244}, "HSE06": {"electrons": 0.4, "holes": 0.262}, "dielectric-dependent hybrid": {"electrons": 0.49, "holes": 0.437}, "that hybrid with spin–orbit coupling": {"electrons": 0.488, "holes": 0.442}}, "calculated_alignment": "straddling (type I)", "layers": [{"material": "BaTiO₃", "is_an_ordered_model_of_an_alloy": false, "strains_along_the_cell_vectors_in_the_plane_percent": [0.0, 0.0], "principal_strains_in_the_plane_percent": [0.0, 0.0], "strain_along_the_growth_percent": -0.01, "mean_bonds_A": {"Ti–O": 1.997}, "mean_B_O_B_angles_degrees": {"in the plane": 180.0, "across the plane": 180.0}, "electronic_permittivity_r2scan": 6.04, "share_of_exact_exchange": 0.165, "orbitals_of_the_edges_r2scan": {"valence": {"O 2p": 1.0}, "conduction": {"Ti 3d": 1.0}}, "gap_eV": {"r²SCAN": 2.173, "HSE06": 3.222, "dielectric-dependent hybrid": 3.203, "that hybrid with spin–orbit coupling": 3.187}, "structure_before_relaxing_A": {"symbols": ["O", "O", "O", "O", "O", "O", "O", "O", "O", "O", "O", "O", "Ti", "Ti", "Ti", "Ti", "Ba", "Ba", "Ba", "Ba"], "cell": [[5.649, 0.0, 0.0], [0.0, 5.649, 0.0], [0.0, 0.0, 7.988]], "positions": [[1.271025, 1.553475, -0.199722], [4.095525, 1.271025, 0.199722], [1.553475, 4.377975, -0.199722], [4.377975, 4.095525, 0.199722], [0.282418, 0.0, 1.997], [2.542082, 2.8245, 1.997], [1.271025, 1.553475, 4.193722], [4.095525, 1.271025, 3.794278], [1.553475, 4.377975, 4.193722], [4.377975, 4.095525, 3.794278], [-0.282418, 0.0, 5.991], [3.106918, 2.8245, 5.991], [0.0, 0.0, 0.0], [2.8245, 2.8245, 0.0], [0.0, 0.0, 3.994], [2.8245, 2.8245, 3.994], [2.8245, 0.0, 1.997], [0.0, 2.8245, 1.997], [2.8245, 0.0, 5.991], [0.0, 2.8245, 5.991]]}, "structure_after_relaxing_A": {"symbols": ["O", "O", "O", "O", "O", "O", "O", "O", "O", "O", "O", "O", "Ti", "Ti", "Ti", "Ti", "Ba", "Ba", "Ba", "Ba"], "cell": [[5.649, 0.0, 0.0], [0.0, 5.649, 0.0], [0.0, 0.0, 7.987592]], "positions": [[1.412402, 1.412211, 7.987475], [4.236902, 1.412289, 0.000116], [1.412098, 4.236711, 7.987475], [4.236598, 4.236789, 0.000116], [0.000198, -4.3e-05, 1.996898], [2.824302, 2.824457, 1.996898], [1.412402, 1.412211, 3.993912], [4.236902, 1.412289, 3.99368], [1.412098, 4.236711, 3.993912], [4.236598, 4.236789, 3.99368], [5.648802, 4.3e-05, 5.990694], [2.824698, 2.824543, 5.990694], [0.0, 0.0, -0.0], [2.8245, 2.8245, -0.0], [-0.0, 0.0, 3.993796], [2.8245, 2.8245, 3.993796], [2.824537, -9e-06, 1.996898], [-3.7e-05, 2.824491, 1.996898], [2.824463, 9e-06, 5.990694], [3.7e-05, 2.824509, 5.990694]]}}, {"material": "BaZr₀.₅Ti₀.₅O₃", "is_an_ordered_model_of_an_alloy": true, "strains_along_the_cell_vectors_in_the_plane_percent": [-2.57, -2.57], "principal_strains_in_the_plane_percent": [-2.57, -2.57], "strain_along_the_growth_percent": 1.59, "mean_bonds_A": {"Zr–O": 2.085, "Ti–O": 1.966}, "mean_B_O_B_angles_degrees": {"in the plane": 180.0, "across the plane": 180.0}, "electronic_permittivity_r2scan": 5.11, "share_of_exact_exchange": 0.196, "orbitals_of_the_edges_r2scan": {"valence": {"O 2p": 1.0}, "conduction": {"O 2p": 0.011, "Zr 4d": 0.327, "Ti 3d": 0.659}}, "gap_eV": {"r²SCAN": 2.814, "HSE06": 3.884, "dielectric-dependent hybrid": 4.13, "that hybrid with spin–orbit coupling": 4.117}, "structure_before_relaxing_A": {"symbols": ["O", "O", "O", "O", "O", "O", "O", "O", "O", "O", "O", "O", "Zr", "Ti", "Ti", "Zr", "Ba", "Ba", "Ba", "Ba"], "cell": [[5.649, 0.0, 0.0], [0.0, 5.649, 0.0], [0.0, 0.0, 8.32808]], "positions": [[1.271025, 1.553475, -0.208217], [4.095525, 1.271025, 0.208217], [1.553475, 4.377975, -0.208217], [4.377975, 4.095525, 0.208217], [0.282429, 0.0, 2.08202], [2.542071, 2.8245, 2.08202], [1.271025, 1.553475, 4.372257], [4.095525, 1.271025, 3.955822], [1.553475, 4.377975, 4.372257], [4.377975, 4.095525, 3.955822], [-0.282429, 0.0, 6.24606], [3.106929, 2.8245, 6.24606], [0.0, 0.0, 0.0], [2.8245, 2.8245, 0.0], [0.0, 0.0, 4.16404], [2.8245, 2.8245, 4.16404], [2.8245, 0.0, 2.08202], [0.0, 2.8245, 2.08202], [2.8245, 0.0, 6.24606], [0.0, 2.8245, 6.24606]]}, "structure_after_relaxing_A": {"symbols": ["O", "O", "O", "O", "O", "O", "O", "O", "O", "O", "O", "O", "Zr", "Ti", "Ti", "Zr", "Ba", "Ba", "Ba", "Ba"], "cell": [[5.649, 0.0, 0.0], [0.0, 5.649, 0.0], [1.3e-05, 0.0, 8.329255]], "positions": [[1.457169, 1.4574, 8.329241], [4.191591, 1.457152, 1.2e-05], [1.457422, 4.191848, 8.329243], [4.191844, 4.1916, 1.3e-05], [1.5e-05, -3e-06, 2.133211], [2.824491, 2.824497, 2.031416], [1.367097, 1.367348, 4.164639], [4.281663, 1.3671, 4.164614], [1.367351, 4.2819, 4.164641], [4.281916, 4.281652, 4.164616], [5.648998, 3e-06, 6.196044], [2.824522, 2.824503, 6.297839], [0.0, 0.0, 0.0], [2.8245, 2.8245, 0.0], [7e-06, 0.0, 4.164627], [2.824507, 2.8245, 4.164627], [2.824502, 7e-06, 2.082322], [4e-06, 2.824507, 2.082306], [2.824511, -7e-06, 6.246933], [9e-06, 2.824493, 6.246949]]}}], "superlattice": {"thicknesses_A": {"BaTiO₃": 22.0, "BaZr₀.₅Ti₀.₅O₃": 27.1}, "atoms_held": [1, 3, 6, 8, 11, 14, 17, 20, 23, 26, 29, 31, 34, 36, 39, 42, 45, 48, 51, 53, 56, 59, 63, 66, 70, 73, 76, 79, 82, 85, 89, 92, 95, 98, 102, 105, 108, 111, 115, 118], "structure_before_relaxing_A": {"symbols": ["O", "O", "O", "O", "O", "O", "O", "O", "O", "O", "O", "O", "O", "O", "O", "O", "O", "O", "O", "O", "O", "O", "O", "O", "O", "O", "O", "O", "O", "O", "O", "O", "O", "Ti", "Ti", "Ti", "Ti", "Ti", "Ti", "Ti", "Ti", "Ti", "Ti", "Ti", "Ba", "Ba", "Ba", "Ba", "Ba", "Ba", "Ba", "Ba", "Ba", "Ba", "Ba", "O", "O", "O", "O", "O", "O", "O", "O", "O", "O", "O", "O", "O", "O", "O", "O", "O", "O", "O", "O", "O", "O", "O", "O", "O", "O", "O", "O", "O", "O", "O", "O", "O", "O", "O", "O", "O", "O", "O", "Zr", "Zr", "Zr", "Ti", "Ti", "Ti", "Ti", "Ti", "Ti", "Ti", "Zr", "Zr", "Zr", "Ba", "Ba", "Ba", "Ba", "Ba", "Ba", "Ba", "Ba", "Ba", "Ba", "Ba", "Ba", "Ba"], "cell": [[5.649, 0.0, 0.0], [0.0, 5.649, 0.0], [4.2e-05, 0.0, 49.035957]], "positions": [[1.412444, 1.412211, 49.03584], [1.412402, 1.412211, 7.987475], [1.412402, 1.412211, 15.975067], [4.236902, 1.412289, 7.987708], [4.236902, 1.412289, 15.9753], [1.41214, 4.236711, 49.03584], [1.412098, 4.236711, 7.987475], [1.412098, 4.236711, 15.975067], [4.236598, 4.236789, 7.987708], [4.236598, 4.236789, 15.9753], [0.000198, 5.648957, 1.996898], [0.000198, 5.648957, 9.98449], [0.000198, 5.648957, 17.972082], [2.824302, 2.824457, 1.996898], [2.824302, 2.824457, 9.98449], [2.824302, 2.824457, 17.972082], [1.412402, 1.412211, 3.993912], [1.412402, 1.412211, 11.981504], [1.412402, 1.412211, 19.969096], [4.236902, 1.412289, 3.99368], [4.236902, 1.412289, 11.981272], [4.236902, 1.412289, 19.968864], [1.412098, 4.236711, 3.993912], [1.412098, 4.236711, 11.981504], [1.412098, 4.236711, 19.969096], [4.236598, 4.236789, 3.99368], [4.236598, 4.236789, 11.981272], [4.236598, 4.236789, 19.968864], [5.648802, 4.3e-05, 5.990694], [5.648802, 4.3e-05, 13.978286], [2.824698, 2.824543, 5.990694], [2.824698, 2.824543, 13.978286], [2.824698, 2.824543, 21.965878], [-0.0, -0.0, 0.0], [5.649, -0.0, 7.987592], [5.649, -0.0, 15.975184], [2.8245, 2.8245, 7.987592], [2.8245, 2.8245, 15.975184], [5.649, -0.0, 3.993796], [5.649, -0.0, 11.981388], [5.649, -0.0, 19.96898], [2.8245, 2.8245, 3.993796], [2.8245, 2.8245, 11.981388], [2.8245, 2.8245, 19.96898], [2.824537, 5.648991, 1.996898], [2.824537, 5.648991, 9.98449], [2.824537, 5.648991, 17.972082], [5.648963, 2.824491, 1.996898], [5.648963, 2.824491, 9.98449], [5.648963, 2.824491, 17.972082], [2.824463, 9e-06, 5.990694], [2.824463, 9e-06, 13.978286], [3.7e-05, 2.824509, 5.990694], [3.7e-05, 2.824509, 13.978286], [3.7e-05, 2.824509, 21.965878], [1.457159, 1.4574, 24.048178], [1.457172, 1.4574, 32.377433], [1.457185, 1.4574, 40.706688], [4.191594, 1.457152, 24.048204], [4.191607, 1.457152, 32.377459], [4.19162, 1.457152, 40.706714], [4.191591, 1.457152, 1.2e-05], [1.457412, 4.191848, 24.04818], [1.457425, 4.191848, 32.377435], [1.457438, 4.191848, 40.70669], [4.191847, 4.1916, 24.048205], [4.19186, 4.1916, 32.37746], [4.191873, 4.1916, 40.706715], [4.191844, 4.1916, 1.3e-05], [5.649018, 5.648997, 26.181403], [3.1e-05, 5.648997, 34.510658], [4.4e-05, 5.648997, 42.839913], [2.824494, 2.824497, 26.079608], [2.824507, 2.824497, 34.408863], [2.82452, 2.824497, 42.738118], [1.3671, 1.367348, 28.212831], [1.367113, 1.367348, 36.542086], [1.367126, 1.367348, 44.871341], [4.281666, 1.3671, 28.212806], [4.281679, 1.3671, 36.542061], [4.281692, 1.3671, 44.871316], [1.367354, 4.2819, 28.212833], [1.367367, 4.2819, 36.542088], [1.36738, 4.2819, 44.871343], [4.281919, 4.281652, 28.212808], [4.281932, 4.281652, 36.542063], [4.281945, 4.281652, 44.871318], [5.648988, 3e-06, 21.914981], [5.649001, 3e-06, 30.244236], [5.649014, 3e-06, 38.573491], [5.649027, 3e-06, 46.902746], [2.824525, 2.824503, 30.346031], [2.824538, 2.824503, 38.675286], [2.824551, 2.824503, 47.004541], [5.649003, -0.0, 24.048192], [5.649016, -0.0, 32.377447], [5.649029, -0.0, 40.706702], [2.824503, 2.8245, 24.048192], [2.824516, 2.8245, 32.377447], [2.824529, 2.8245, 40.706702], [2.8245, 2.8245, 0.0], [5.64901, -0.0, 28.212819], [5.649023, -0.0, 36.542074], [5.649036, -0.0, 44.871329], [2.82451, 2.8245, 28.212819], [2.824523, 2.8245, 36.542074], [2.824536, 2.8245, 44.871329], [2.824505, 7e-06, 26.130514], [2.824518, 7e-06, 34.459769], [2.824531, 7e-06, 42.789024], [5.649007, 2.824507, 26.130498], [5.64902, 2.824507, 34.459753], [5.649033, 2.824507, 42.789008], [2.824501, 5.648993, 21.96587], [2.824514, 5.648993, 30.295125], [2.824527, 5.648993, 38.62438], [2.82454, 5.648993, 46.953635], [5.649012, 2.824493, 30.295141], [5.649025, 2.824493, 38.624396], [5.649038, 2.824493, 46.953651]]}, "structure_after_relaxing_A": {"symbols": ["O", "O", "O", "O", "O", "O", "O", "O", "O", "O", "O", "O", "O", "O", "O", "O", "O", "O", "O", "O", "O", "O", "O", "O", "O", "O", "O", "O", "O", "O", "O", "O", "O", "Ti", "Ti", "Ti", "Ti", "Ti", "Ti", "Ti", "Ti", "Ti", "Ti", "Ti", "Ba", "Ba", "Ba", "Ba", "Ba", "Ba", "Ba", "Ba", "Ba", "Ba", "Ba", "O", "O", "O", "O", "O", "O", "O", "O", "O", "O", "O", "O", "O", "O", "O", "O", "O", "O", "O", "O", "O", "O", "O", "O", "O", "O", "O", "O", "O", "O", "O", "O", "O", "O", "O", "O", "O", "O", "O", "Zr", "Zr", "Zr", "Ti", "Ti", "Ti", "Ti", "Ti", "Ti", "Ti", "Zr", "Zr", "Zr", "Ba", "Ba", "Ba", "Ba", "Ba", "Ba", "Ba", "Ba", "Ba", "Ba", "Ba", "Ba", "Ba"], "cell": [[5.649, 0.0, 0.0], [0.0, 5.649, 0.0], [4.2e-05, 0.0, 49.035957]], "positions": [[1.357286, 1.390617, 48.98781], [1.412402, 1.412211, 7.987475], [1.466874, 1.429045, 15.981848], [4.236902, 1.412289, 7.987708], [4.294668, 1.392269, 15.980905], [1.356982, 4.258305, 48.98781], [1.412098, 4.236711, 7.987475], [1.46657, 4.219877, 15.981848], [4.236598, 4.236789, 7.987708], [4.294364, 4.256809, 15.980905], [-0.027484, 5.648957, 1.994553], [0.000198, 5.648957, 9.98449], [0.000129, 5.648957, 17.983271], [2.797783, 2.824457, 1.94821], [2.824302, 2.824457, 9.98449], [2.826998, 2.824457, 17.974848], [1.361112, 1.394281, 3.976542], [1.412402, 1.412211, 11.981504], [1.362753, 1.394464, 19.984743], [4.177486, 1.437952, 3.976669], [4.236902, 1.412289, 11.981272], [4.184687, 1.432306, 19.985848], [1.360808, 4.254641, 3.976542], [1.412098, 4.236711, 11.981504], [1.362449, 4.254458, 19.984743], [4.177182, 4.211126, 3.976669], [4.236598, 4.236789, 11.981272], [4.184383, 4.216772, 19.985848], [5.63421, 4.3e-05, 5.999329], [5.648802, 4.3e-05, 13.978286], [2.811106, 2.824543, 5.980125], [2.824698, 2.824543, 13.978286], [2.813541, 2.824543, 21.988155], [0.10276, -0.0, -0.095949], [5.649, 0.0, 7.987592], [5.551927, 0.0, 15.970724], [2.8245, 2.8245, 7.987592], [2.725363, 2.8245, 15.991234], [5.757239, -0.0, 3.947778], [5.649, 0.0, 11.981388], [5.751352, -0.0, 19.961269], [2.928512, 2.8245, 4.002276], [2.8245, 2.8245, 11.981388], [2.925365, 2.8245, 20.005447], [2.859742, 5.648991, 1.969922], [2.824537, 5.648991, 9.98449], [2.828009, 5.648991, 17.977293], [5.686025, 2.824491, 1.971807], [5.648963, 2.824491, 9.98449], [5.648565, 2.824491, 17.977861], [2.841397, 9e-06, 5.99264], [2.824463, 9e-06, 13.978286], [0.017761, 2.824509, 5.992911], [3.7e-05, 2.824509, 13.978286], [0.023, 2.824509, 21.978959], [1.460064, 1.458188, 24.065108], [1.457172, 1.4574, 32.377433], [1.455534, 1.45599, 40.713357], [4.19157, 1.459322, 24.065978], [4.191607, 1.457152, 32.377459], [4.192724, 1.455804, 40.713336], [4.183697, 1.431773, -0.04767], [1.460317, 4.19106, 24.06511], [1.457425, 4.191848, 32.377435], [1.455787, 4.193258, 40.713359], [4.191823, 4.18943, 24.065979], [4.19186, 4.1916, 32.37746], [4.192977, 4.192948, 40.713337], [4.18395, 4.216979, -0.047669], [5.649236, 5.648997, 26.196203], [3.1e-05, 5.648997, 34.510658], [-0.001212, 5.648997, 42.859903], [2.824988, 2.824497, 26.085367], [2.824507, 2.824497, 34.408863], [2.823174, 2.824497, 42.740662], [1.368088, 1.367508, 28.220825], [1.367113, 1.367348, 36.542086], [1.362254, 1.363941, 44.880803], [4.282147, 1.367415, 28.220519], [4.281679, 1.3671, 36.542061], [4.282868, 1.364328, 44.882074], [1.368342, 4.28174, 28.220827], [1.367367, 4.2819, 36.542088], [1.362508, 4.285307, 44.880805], [4.2824, 4.281337, 28.220521], [4.281932, 4.281652, 36.542063], [4.283121, 4.284424, 44.882076], [5.630407, 3e-06, 21.949143], [5.649277, 3e-06, 30.248796], [5.649014, 3e-06, 38.573491], [5.634951, 3e-06, 46.995056], [2.824953, 2.824503, 30.349778], [2.824538, 2.824503, 38.675286], [2.803584, 2.824503, 46.999572], [5.652781, 0.0, 24.068919], [5.649016, 0.0, 32.377447], [5.648762, -0.0, 40.700761], [2.829366, 2.8245, 24.060309], [2.824516, 2.8245, 32.377447], [2.82419, 2.8245, 40.723284], [2.929322, 2.8245, -0.002817], [5.649564, 0.0, 28.220278], [5.649023, 0.0, 36.542074], [5.652053, 0.0, 44.853943], [2.825206, 2.8245, 28.218177], [2.824523, 2.8245, 36.542074], [2.826664, 2.8245, 44.898952], [2.826044, 7e-06, 26.138585], [2.824518, 7e-06, 34.459769], [2.82486, 7e-06, 42.802261], [5.651049, 2.824507, 26.13858], [5.64902, 2.824507, 34.459753], [5.649296, 2.824507, 42.802352], [2.842437, 5.648993, 21.978837], [2.824668, 5.648993, 30.298387], [2.824527, 5.648993, 38.62438], [2.846109, 5.648993, 46.986282], [5.649221, 2.824493, 30.298364], [5.649025, 2.824493, 38.624396], [5.665238, 2.824493, 46.987139]]}}, "run_times": ["r²SCAN relaxation of a strained layer in the DFT code, 4 runs (20 atoms): 22 to 82 s each on 16 vCPUs (AMD EPYC, Intel Xeon).", "r²SCAN bands and permittivity of a strained layer in the DFT code, 2 runs (20 atoms): 63 to 106 s each on 16 vCPUs (AMD EPYC, Intel Xeon).", "r²SCAN, HSE06, dielectric-dependent hybrid and spin–orbit levels of a strained layer in the DFT code, 2 runs (20 atoms): 78 to 122 s each on 16 vCPUs (AMD EPYC).", "r²SCAN relaxation of the superlattice (120 atoms): 256 s on 16 vCPUs (AMD EPYC)."]}